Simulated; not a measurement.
{"formula": "SrCoRuO6", "space_group": "P312", "property": "a calculation that gave no result", "of": {"calculation": "the phonons' Boltzmann equation", "settings": {"functional": "r2SCAN+U", "temperature": 300, "grain": 100}}, "method": {"name": "the phonons' Boltzmann equation, for the crystal as relaxed in r²SCAN+U (U = 2.3 eV on Co)", "program": "dft"}, "notes": ["The remaining notes are on the crystal's structure and ground state.", "r²SCAN+U can choose the wrong magnetic order, or give one to a crystal that really has none."], "caution": "The crystal's structure or ground state is in some doubt; see the notes after the results.", "structure": {"cell": {"a": 5.022, "c": 5.294}, "sites": [["Sr", "1a", 0, 0, 0], ["Co", "1d", "1/3", "2/3", 0.5], ["Ru", "1f", "2/3", "1/3", 0.5], ["O", "6l", 0.0028, 0.3909, 0.698]], "relaxed_in": "r²SCAN+U (U = 2.3 eV on Co)", "starting_structure": "a calculated one from the Alexandria database"}, "ground_state": {"method": "r²SCAN+U", "program": "dft", "energy_above_hull_meV_per_atom": 50, "magnetic_order": "antiferromagnetic"}, "notes_on_the_results": {"notes": ["The conductivity isn't settled, since in 2 of the first 2 pairs of displaced supercells the electrons settled with other magnetic moments than the crystal's at rest.", "The remaining notes are on the crystal's structure and ground state.", "The crystal has moments on Ru, which has no U, and in our tests on such compounds the gap in r²SCAN+U was typically a third of HSE06's.", "The ground state leaves out spin–orbit coupling, which is strong on Ru, and can change or remove the moments, and with them the order and any gap."]}, "run_times": {"this_calculation": ["Drawing of randomly displaced supercells: 2 s on 4 vCPUs (AMD EPYC).", "r²SCAN+U single point, 4 runs (spin-polarised): from 81 s (54 atoms, 3×3×3 k-mesh) to 3.2 min (90 atoms, 18 k-points) on 16 vCPUs (AMD EPYC), summing to 8.8 min.", "Together these used 2.3 vCPU-hours."]}}